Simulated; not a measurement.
{"formula": "Zr2Pt2Ga", "space_group": "C2/c", "property": "electric field gradients and quadrupole couplings", "method": {"name": "r²SCAN", "program": "dft", "known_error": "These runs use's own PAW data, which differ from the ground state's."}, "notes": ["The gradients are for atoms at rest. Vzz is the tensor's principal value of largest size. A coupling is the size of eQVzz/h, for the isotope's tabulated quadrupole moment Q (Stone, IAEA, INDC(NDS)-0833, 2021).", "Spin–orbit coupling is left out, which can move the gradients at and beside Pt. In our tests it moved some heavy elements' by next to nothing, and Bi's in Bi₂Se₃ by over half.", "We haven't compared a gradient at Pt with measurement, so the known error doesn't cover it."], "caution": "Some of these results are doubtful; see the notes after them.", "structure": {"cell": {"a": 9.385, "b": 5.665, "c": 7.104, "beta": 108.04}, "sites": [["Zr", "8f", 0.1609, 0.1182, 0.1503], ["Pt", "8f", 0.1228, 0.3783, 0.4793], ["Ga", "4e", 0, 0.7315, 0.25]], "relaxed_in": "r²SCAN", "starting_structure": "a calculated one from the Alexandria database"}, "values": {"sites": {"Zr": {"Vzz_1e21_V_per_m2": 3.22, "asymmetry": 0.4, "isotope": "91Zr", "quadrupole_coupling_size_MHz": 13.7, "highest_NQR_line_MHz": 3.99}, "Pt": {"Vzz_1e21_V_per_m2": 24.8, "asymmetry": 0.21, "Vzz_axis": "at 63° to its shortest bond (to Ga)"}, "Ga": {"Vzz_1e21_V_per_m2": -2.0, "asymmetry": 0.47, "isotope": "69Ga", "quadrupole_coupling_size_MHz": 8.27, "highest_NQR_line_MHz": 4.28}}}, "ground_state": {"method": "r²SCAN", "program": "dft", "energy_above_hull_meV_per_atom": 112, "magnetic_order": "none"}, "notes_on_the_results": {"notes": ["By Löwdin's projections in the DFT code, Pt's d orbitals hold 8.90 electrons, and dxy + dx²−y² − (dxz + dyz)/2 − dz² is −0.07, with z along the axis of Vzz. These counts move charge from anions to cations, so they compare only between sites with like neighbours, and to about 0.03 electron. A positive imbalance makes Vzz more positive, but uneven p orbitals, which aren't counted, often outweigh it.", "The gradient at Pt is what is left of large parts that cancel.", "At Zr and Ga, a coarser mesh of k-points may change the gradient by up to a quarter, or by 0.04 × 10²¹ V/m² where it is small."]}, "run_times": {"this_property": ["r²SCAN single point with electric field gradients (10 atoms, 2,250 k-points): 26 s on 16 vCPUs (AMD EPYC).", "r²SCAN single point with electric field gradients on a coarser k-mesh as a check (10 atoms, 1,152 k-points): 2.4 min on 4 vCPUs (Intel Xeon).", "r²SCAN single point (10 atoms, 567 k-points): 28 s on 16 vCPUs (Intel Xeon).", "Together these used 24 vCPU-minutes."]}}